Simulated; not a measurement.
{"formula": "AlV2O4", "space_group": "I4_1/amd", "property": "surface energy and work function", "of": {"face": "(1 1 0)", "termination": "half a plane of Al, with V2O4 at 1.04 Å beneath it as cut"}, "method": {"name": "r²SCAN on a slab", "program": "dft", "known_error": "In our r²SCAN tests on four faces of Fe and Ni, work functions were 0.25 to 1.0 eV too low, and Fe's mean surface energy matched measurement; other magnets' are untested."}, "notes": ["The slab was started in the crystal's magnetic order, and no other was tried at the face.", "The surface stress is rough: in our test on one face of a metal, it went from 0.8 to 1.9 N/m with the mesh and the thickness.", "The moments are sizes, for each element's outermost atoms, however deep those lie. Each is within a sphere whose radius is about 0.4 of its atom's shortest bond, so a change in that bond at the face changes the value by that alone.", "The cut leaves half of one plane on each side, and a face that ends in a whole plane can have very different values.", "The cut breaks 11.9 V–O (2.09 Å) and 5.9 Al–O (1.78 Å) bonds per nm², for the two new faces together.", "In r²SCAN+U (U = 1 eV on V) the crystal is a metal. Here it's relaxed and cut without the U, since our slabs can't be started from the orbitals that it fills with one. The slab's d or f electrons may still have settled in other orbitals than the crystal's, which isn't checked directly.", "The slab's atoms weren't shaken in DFT, so any distortion that orders the orbitals at the face may have been missed. In our tests with a U on six faces whose ions have a choice of orbitals, shaking lowered two surface energies, by 12 and 23%.", "The slab is bare and stoichiometric. A learned potential (PET-OMat) chose its cut and starting positions, from which r²SCAN relaxed it. A reconstruction may have been missed, and no other thickness was tried.", "The remaining notes are on the crystal's structure and ground state.", "Without a U, r²SCAN can turn an insulating oxide or halide with moments into a metal.", "r²SCAN can give a metal moments that are too large, or that the real one lacks, and can choose the wrong order."], "caution": "The crystal's structure or ground state is in some doubt; see the notes after the results.", "structure": {"origin_choice": 2, "cell": {"a": 5.847, "c": 8.2}, "sites": [["Al", "4a", 0, 0.75, 0.125], ["V", "8d", 0, 0, 0.5], ["O", "16h", 0, -0.0014, 0.2496]], "relaxed_in": "r²SCAN", "starting_structure": "a calculated one from the Materials Project", "slab": {"atoms": 84, "thickness_A": 12.5, "surface_cell": {"a": 8.2, "b": 8.2, "gamma": 90.0}}}, "values": {"surface_energy_J_per_m2": 1.91, "work_function_eV": 4.48, "tensile_surface_stress_averaged_over_directions_N_per_m": 0.5, "outer_atoms_move_out_from_slab_middle_A": {"Al": 0.04}, "moment_within_spheres_of_topmost_atoms_μB": {"V": 1.45}, "their_moment_within_spheres_in_the_crystal_μB": {"V": 1.77}}, "ground_state": {"method": "r²SCAN", "program": "dft", "energy_above_hull_meV_per_atom": 0, "magnetic_order": "antiferromagnetic"}, "notes_on_the_results": {"notes": ["Another cut of this face gives 1.97 J/m², as the mean of its two sides.", "The remaining notes are on the crystal's structure and ground state.", "The crystal's structure is within 0.1 Å of space group Fd-3m.", "In its magnetic order, a distortion strains the crystal by up to 0.8%, which is averaged out in the structure that is given."]}, "run_times": {"this_property": ["The learned potential PET-OMat, first guess at the structure, which DFT may not use (14 atoms): 10 s on 4 vCPUs (AMD EPYC).", "The learned potential PET-OMat, screening and relaxations of candidate slabs, 4 runs: from 1.7 min (at most 96 atoms, 1 face) to 4.2 min (at most 96 atoms, 12 faces) on 16 vCPUs, summing to 10 min.", "r²SCAN relaxation in a fixed cell, with its SCF unconverged, 2 runs (spin-polarised, cell with vacuum): 24 min (84 atoms, 25 k-points) and 28 min (42 atoms, 49 k-points, 1 step) on 16 vCPUs (AMD EPYC).", "r²SCAN relaxation in a fixed cell, 2 runs (spin-polarised, cell with vacuum): 26 min (42 atoms, 49 k-points, 13 steps) and 2.8 h (84 atoms, 25 k-points, 11 steps) on 32 vCPUs (AMD EPYC).", "r²SCAN relaxation in a fixed cell, 5 runs (spin-polarised, cell with vacuum): from 10 min (42 atoms, 49 k-points, 10 steps) to 63 min (84 atoms, 25 k-points, 6 steps) on 16 vCPUs, summing to 2.8 h.", "r²SCAN single point, 13 runs (spin-polarised): from 69 s (14 atoms, 1,400 k-points) to 57 min (84 atoms, 49 k-points, cell with vacuum) on 16 vCPUs, summing to 2.6 h.", "r²SCAN single point with band energies (84 atoms, 49 k-points, bands at 16 k-points, spin-polarised, cell with vacuum): 52 min on 16 vCPUs (Intel Xeon).", "Together these used 220 vCPU-hours.", "These runs were for 7 cuts of its faces together."]}}